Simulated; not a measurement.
{"property": "core-level binding energies and their shifts (XPS)", "surface": "bare NiSi(010), in the setting Pnma, whose b is the shortest axis", "species": "SnCl4 (tin tetrachloride), after a reaction on the surface. It is split into Cl2Sn (bonded to the surface's Ni and Si) and 2 × Cl (bonded to the surface's Si). Within the adsorbate 2 Sn–Cl bonds opened.", "structure_from": "r²SCAN+rVV10 in our DFT code relaxed it, after a search with a learned potential. That search was for the whole adsorbate and met this product on the way, so other products may lie lower, and the barrier to it wasn't calculated. In that functional it lies at -4.30 eV from the clean slab and the free adsorbate.", "series": ["Core levels of the products of the adsorption of the compounds MCl4 on bare NiSi(010), in the setting Pnma, whose b is the shortest axis, changing the central atom M", "Core levels of the products of the adsorption of SnCl4 on bare silicides and aluminides, changing the compound"], "slab": "The slab was cut from the bulk crystal, with 5 atomic layers. The lowest 2 are held at the bulk's places. Here its cell has 40 Ni, 40 Si, Sn and 4 Cl in all, on 1.13 nm², which makes 0.89 of the added species per nm². This five-layer slab takes a (1×2) distortion of up to 0.5 Å, which is calculated and not a measured one, and an adsorbate can change it. The clean face is metastable, as a rearranged form of a slab of 80 atoms lies about 0.1 eV lower in r²SCAN+rVV10.", "definition": "A binding energy is the energy that takes one electron out of that atom's core shell, with the other electrons relaxed and the nuclei held, as in the main line of an X-ray photoelectron spectrum (XPS). It counts from the Fermi level. For a shift from a gas, the clean face's work function is added. A shift is this line less the other, so that a positive one is a higher binding energy. Its initial-state part is the change in the depth of the shell's Kohn–Sham level without a hole, and its final-state part is the rest, which is negative where the hole is better screened. Satellites, multiplets and vibrations are left out.", "method": "Plane-wave PAW DFT in VASP 6.6.1, in r²SCAN, RPBE and PBEsol, all on that one structure, with a cutoff of 450 eV, real-space projectors, Gaussian smearing of 0.15 eV, a shifted 3×3 mesh, and the Coulomb kernel cut off across the vacuum. The PAW files are Ni, Si_GW, Sn_d and Cl_GW. Each energy is the difference of two self-consistent total energies, with and without the hole (ΔSCF). The hole is spherical and has no spin, and the rest of the core is frozen. The runs have no spin. The electron goes to the Fermi level. Our own classical correction, for a charge and its mirror image with the calculated dipole, takes out the repulsion of the hole's periodic images. Charges are Bader's, from critic2, and count the hole's own. They're only a rough guide to a shift, since a hole makes its atom's basin swell, and the border between two atoms of one element moves easily. So a species' gain of Bader electrons overstates what the hole draws from the slab, most of all where its atom is bonded to the surface. A bond here is a distance within about 0.4 Å of the sum of two covalent radii.", "scale": "The calculation gives only differences, so each functional is made to match one measured line of each element, which no shift depends on: Sn 3d5/2 at 484.9 eV from the Fermi level in white tin (as given by the X-Ray Data Booklet); Cl 2p3/2 at 207.39 eV in HCl gas (as given by Beach, 1985); Ni 2p3/2 at 852.8 eV from the Fermi level in NiAl (as given by Hsu et al., 1988); Si 2p3/2 at 107.1 eV in SiH4 gas (our estimate from the 107.3 eV that Ozaki et al., 2016 give for Si 2p, which we take for the doublet's centre).", "known_errors": "Our lab check was on faces of metals, clean and with atoms or small molecules. r²SCAN missed 19 measured shifts of the substrate's own top atoms by 0.07 eV on average, or 20% of their mean size (RPBE by 0.06 eV and PBEsol by 0.06 eV), and by 0.1 at most, and had the right sign in 15 of the 15 of 0.2 eV or more. It missed 34 binding energies by 0.20 eV on average, or 0.05% (RPBE by 0.26 eV and PBEsol by 0.27 eV), and by 0.7 at most. In a change of those from one species or surface to another it missed by 0.29 eV, or 23% of the changes' mean size. That met our own marks. It had no case like this one, with such a species on this sort of substrate, so these values' errors may be larger. The scale of Sn and Ni is set in a metallic crystal, and carries over to other materials less well. On such scales r²SCAN's binding energies of gases were off from measurements by -0.1 to +0.1 eV for Sn, -1.2 to -0.3 eV for Ti, -1.1 to -0.3 eV for Cr, +0.3 to +0.4 eV for Fe and +0.2 to +0.9 eV for Co (at most 0.3%), and no other element was tested. A distance between such a line and another element's has that error too, and shifts between like compounds should be surer. On the molecules by which we chose the PAW files, r²SCAN's shifts differed on average from those of all-electron PySCF, whose whole core relaxes, by 0.03 eV for Sn (1%; 5 molecules; 0.17 eV in the final-state part alone), 0.09 eV for Cl (3%; 7 molecules; 0.03 eV in the final-state part alone), 0.08 eV for Ni (8%; 3 molecules; 0.23 eV in the final-state part alone) and 0.18 eV for Si (7%; 6 molecules; 0.11 eV in the final-state part alone). In tests on Al, Cu or Ru, a line moved by 0.02 eV on average and 0.07 at most with the holes twice as far apart, at the same coverage (6 holes, in PBEsol); by 0.01 eV on average and 0.02 at most with a finer k-mesh (6 holes, in PBEsol); by 0.04 eV on average and 0.14 at most with a cutoff of 600 eV and exact projectors (6 holes, in r²SCAN). At the top of a tall species the holes' distance moved one by 0.11 eV. No thicker slab of a metal was tested. No shift of a surface species from a free molecule was checked against measurements, and such a one also has the error of the face's vacuum level. The lines are for this coverage, and include the field of the species in the other cells. In three PBEsol tests outside metals, a quarter of the coverage moved a line by 0.14 to 0.37 eV, or 14 to 27% of the species' change to the vacuum level. A line also depends on its structure: bonds 0.02 Å shorter moved one molecule's Hf 4f by 0.22 eV.", "substrate": {"about": "Its own lines are of a hole in a supercell of 96 atoms of the bulk crystal, at the slab's calculated lattice. The scales' crystals have lattices of their own, so even a pure metal's line can differ a little from the one that sets its scale.", "binding_energy_eV": {"Ni 2p3/2": {"r²SCAN": 853.74, "RPBE": 853.68, "PBEsol": 853.66}, "Si 2p3/2": {"r²SCAN": 99.57, "RPBE": 99.68, "PBEsol": 99.77}}, "clean_face's_work_function_eV": {"r²SCAN": 4.72, "RPBE": 4.54, "PBEsol": 4.73}, "work_function_with_the_species_in_r²SCAN_eV": 5.05}, "lines": [{"line": "Sn 3d5/2", "atom": "Sn1", "which_is": "Sn in Cl2Sn, bonded to 2 Cl, and to Si of the surface", "atoms_like_it_with_itself": 1, "bond_lengths_ang": {"Cl": [2.6, 2.68], "surface Si": [2.68]}, "height_over_the_clean_face's_outermost_heavy_atom_ang": 2.7, "binding_energy_eV": {"r²SCAN": 485.7, "RPBE": 485.62, "PBEsol": 485.58}, "shifts": [{"from": "free SnCl4's Sn bonded to 4 Cl", "eV": {"r²SCAN": -4.58, "RPBE": -4.52, "PBEsol": -4.4}, "initial-state_part_in_r²SCAN_eV": -1.98, "final-state_part_in_r²SCAN_eV": -2.6}], "in_r²SCAN": {"bader_charge_without_and_with_the_hole_e": [0.95, 0.91], "species'_gain_of_bader_electrons_with_the_hole": 0.94, "correction_for_the_hole's_images_already_included_eV": -0.01}}, {"line": "Cl 2p3/2", "atom": "Cl2", "which_is": "Cl, bonded to Si of the surface", "atoms_like_it_with_itself": 2, "bond_lengths_ang": {"surface Si": [2.11]}, "height_over_the_clean_face's_outermost_heavy_atom_ang": 2.0, "binding_energy_eV": {"r²SCAN": 198.73, "RPBE": 198.74, "PBEsol": 198.76}, "shifts": [{"from": "free SnCl4's Cl bonded to Sn", "eV": {"r²SCAN": -2.83, "RPBE": -2.88, "PBEsol": -2.77}, "initial-state_part_in_r²SCAN_eV": -0.49, "final-state_part_in_r²SCAN_eV": -2.34}], "in_r²SCAN": {"bader_charge_without_and_with_the_hole_e": [-0.76, -0.09], "species'_gain_of_bader_electrons_with_the_hole": 0.46, "correction_for_the_hole's_images_already_included_eV": -0.01}}, {"line": "Cl 2p3/2", "atom": "Cl3", "which_is": "Cl in Cl2Sn, bonded to Sn, and to 2 Ni of the surface", "atoms_like_it_with_itself": 1, "bond_lengths_ang": {"Sn": [2.68], "surface Ni": [2.39, 2.54]}, "height_over_the_clean_face's_outermost_heavy_atom_ang": 2.1, "binding_energy_eV": {"r²SCAN": 198.2, "RPBE": 198.27, "PBEsol": 198.32}, "shifts": [{"from": "free SnCl4's Cl bonded to Sn", "eV": {"r²SCAN": -3.35, "RPBE": -3.35, "PBEsol": -3.21}, "initial-state_part_in_r²SCAN_eV": -0.62, "final-state_part_in_r²SCAN_eV": -2.73}], "in_r²SCAN": {"bader_charge_without_and_with_the_hole_e": [-0.6, -0.04], "species'_gain_of_bader_electrons_with_the_hole": 0.58, "correction_for_the_hole's_images_already_included_eV": -0.01}}, {"line": "Cl 2p3/2", "atom": "Cl4", "which_is": "Cl in Cl2Sn, bonded to Sn, and to Ni of the surface", "atoms_like_it_with_itself": 1, "bond_lengths_ang": {"Sn": [2.6], "surface Ni": [2.29]}, "height_over_the_clean_face's_outermost_heavy_atom_ang": 2.5, "binding_energy_eV": {"r²SCAN": 198.01, "RPBE": 198.09, "PBEsol": 198.12}, "shifts": [{"from": "free SnCl4's Cl bonded to Sn", "eV": {"r²SCAN": -3.55, "RPBE": -3.54, "PBEsol": -3.41}, "initial-state_part_in_r²SCAN_eV": -1.09, "final-state_part_in_r²SCAN_eV": -2.46}], "in_r²SCAN": {"bader_charge_without_and_with_the_hole_e": [-0.6, -0.01], "species'_gain_of_bader_electrons_with_the_hole": 0.57, "correction_for_the_hole's_images_already_included_eV": -0.03}}, {"line": "Ni 2p3/2", "atom": "Ni5", "which_is": "surface Ni bonded to 5 Si, and to Cl of the species", "atoms_like_it_with_itself": 1, "bond_lengths_ang": {"Si": [2.31, 2.33, 2.42, 2.5, 2.57], "species Cl": [2.54]}, "height_over_the_clean_face's_outermost_heavy_atom_ang": 0.0, "binding_energy_eV": {"r²SCAN": 852.53, "RPBE": 852.52, "PBEsol": 852.53}, "shifts": [{"from": "the substrate's own line", "eV": {"r²SCAN": -1.21, "RPBE": -1.16, "PBEsol": -1.14}, "initial-state_part_in_r²SCAN_eV": -0.94, "final-state_part_in_r²SCAN_eV": -0.27}], "in_r²SCAN": {"bader_charge_without_and_with_the_hole_e": [-0.11, 0.19], "correction_for_the_hole's_images_already_included_eV": 0.0}}, {"line": "Si 2p3/2", "atom": "Si6", "which_is": "surface Si bonded to 4 Ni and Si, and to Sn of the species", "atoms_like_it_with_itself": 1, "bond_lengths_ang": {"Ni": [2.36, 2.36, 2.37, 2.57], "Si": [2.48], "species Sn": [2.68]}, "height_over_the_clean_face's_outermost_heavy_atom_ang": 0.1, "binding_energy_eV": {"r²SCAN": 98.87, "RPBE": 99.02, "PBEsol": 99.16}, "shifts": [{"from": "the substrate's own line", "eV": {"r²SCAN": -0.7, "RPBE": -0.66, "PBEsol": -0.6}, "initial-state_part_in_r²SCAN_eV": -0.54, "final-state_part_in_r²SCAN_eV": -0.16}], "in_r²SCAN": {"bader_charge_without_and_with_the_hole_e": [0.13, -0.6], "correction_for_the_hole's_images_already_included_eV": 0.0}}, {"line": "Ni 2p3/2", "atom": "Ni7", "which_is": "surface Ni bonded to 4 Si, and to Cl of the species", "atoms_like_it_with_itself": 2, "bond_lengths_ang": {"Si": [2.21, 2.29, 2.33, 2.36], "species Cl": [2.29]}, "height_over_the_clean_face's_outermost_heavy_atom_ang": 0.3, "binding_energy_eV": {"r²SCAN": 852.82, "RPBE": 852.79, "PBEsol": 852.79}, "shifts": [{"from": "the substrate's own line", "eV": {"r²SCAN": -0.91, "RPBE": -0.89, "PBEsol": -0.88}, "initial-state_part_in_r²SCAN_eV": -0.88, "final-state_part_in_r²SCAN_eV": -0.03}], "in_r²SCAN": {"bader_charge_without_and_with_the_hole_e": [-0.37, 0.0], "correction_for_the_hole's_images_already_included_eV": 0.0}}, {"line": "Si 2p3/2", "atom": "Si8", "which_is": "surface Si bonded to 4 Ni and Si, and to Cl of the species", "atoms_like_it_with_itself": 2, "bond_lengths_ang": {"Ni": [2.26, 2.37, 2.39, 2.42], "Si": [2.48], "species Cl": [2.12]}, "height_over_the_clean_face's_outermost_heavy_atom_ang": 0.1, "binding_energy_eV": {"r²SCAN": 99.84, "RPBE": 99.89, "PBEsol": 100.0}, "shifts": [{"from": "the substrate's own line", "eV": {"r²SCAN": 0.27, "RPBE": 0.22, "PBEsol": 0.23}, "initial-state_part_in_r²SCAN_eV": 0.18, "final-state_part_in_r²SCAN_eV": 0.09}], "in_r²SCAN": {"bader_charge_without_and_with_the_hole_e": [0.85, 0.07], "correction_for_the_hole's_images_already_included_eV": 0.0}}], "agreement_of_the_functionals": {"shifts_whose_sign_they_agree_on": 8, "shifts_whose_sign_they_disagree_on": 0, "their_mean_span": "0.10 eV, or 5% of the shifts' mean size"}, "clean_face's_top_atoms'_binding_energies_in_r²SCAN_eV": ["Si bonded to 4 Ni and Si, 0.0 Å deep: 98.99", "Ni bonded to 4 Si, 0.0 Å deep: 852.90", "Si bonded to 5 Ni, 0.0 Å deep: 99.49", "Ni bonded to 5 Si, 0.1 Å deep: 852.82", "Ni bonded to 6 Si, 1.4 Å deep: 853.49", "Si bonded to 6 Ni and Si, 1.7 Å deep: 99.35", "Ni bonded to 6 Si, 2.0 Å deep: 853.55"], "structure": {"about": "In Å, with z along the outward normal. The atoms with lines are numbered, and the rest of the species and the slab's nearest atoms follow.", "cell_ang": [[10.179, 0.0, 0.0], [0.0, 11.095, 0.0], [0.0, 0.0, 20.0]], "atoms": ["Sn1 0.00 0.00 0.00", "Cl2 2.69 -1.76 -0.67", "Cl3 1.83 1.87 -0.57", "Cl4 -1.96 1.70 -0.17", "Ni5 0.63 2.60 -2.68", "Si6 -0.31 0.20 -2.65", "Ni7 -1.92 1.92 -2.45", "Si8 -2.81 -2.40 -2.64", "Cl -2.48 -1.86 -0.62", "Si 2.27 -2.41 -2.64", "Si -1.00 2.65 -4.33", "Ni -4.51 -3.89 -2.77", "Si -3.26 0.94 -4.02", "Si 2.41 4.09 -2.87", "Si -2.71 4.08 -2.79", "Ni -1.84 -0.81 -4.14", "Ni 0.71 -1.38 -4.10", "Ni -4.39 -1.33 -4.06", "Ni 3.08 1.82 -2.60", "Si 1.59 0.89 -4.10", "Ni -1.94 -4.65 -2.88", "Si -0.93 -2.99 -4.13", "Si -0.16 4.97 -2.74", "Ni 0.70 4.12 -4.70", "Ni -4.47 2.55 -2.85", "Si -3.53 -4.87 -4.45", "Si -0.23 -0.26 -5.90", "Si -2.79 -1.90 -5.92", "Ni 0.58 1.92 -5.97", "Si -6.01 -2.94 -4.13", "Ni -1.93 1.24 -5.96"]}, "run_times": ["the ground state of a slab in VASP, in PBEsol and then RPBE and then r²SCAN (85 atoms): 1,652 s on 16 vCPUs (AMD EPYC).", "a core hole of a slab in VASP, in PBEsol and then RPBE and then r²SCAN, 8 runs (85 atoms): 1,076 to 1,857 s each on 16 vCPUs (AMD EPYC, Intel Xeon)."]}